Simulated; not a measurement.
{"formula": "Ca2Ag3Al4Sn", "space_group": "P-4m2", "property": "electric field gradients and quadrupole couplings", "method": {"name": "r²SCAN", "program": "dft", "known_error": "In our tests on 74 crystals, 83 quadrupole couplings of various elements lay typically 10% from the measured ones, and within 25% four times in five, though small ones can be far off."}, "notes": ["The gradients are for atoms at rest. Vzz is the tensor's principal value of largest size. A coupling is the size of eQVzz/h, for the isotope's tabulated quadrupole moment Q (Stone, IAEA, INDC(NDS)-0833, 2021). A site's number counts its element's sites in the structure's order.", "Spin–orbit coupling is left out, which can move the gradients at and beside Sn. In our tests it moved some heavy elements' by next to nothing, and Bi's in Bi₂Se₃ by over half."], "caution": "Some of these results are doubtful; see the notes after them.", "values": {"sites": {"Ca": {"Vzz_1e21_V_per_m2": 1.76, "asymmetry": 0.32, "isotope": "43Ca", "quadrupole_coupling_size_MHz": 1.74, "highest_NQR_line_MHz": 0.369}, "Ag1": {"Vzz_1e21_V_per_m2": -3.04, "asymmetry": 0.0}, "Ag2": {"Vzz_1e21_V_per_m2": -2.62, "asymmetry": 0.36}, "Al1": {"Vzz_1e21_V_per_m2": -0.82, "asymmetry": 0.0, "Vzz_axis": "along c", "isotope": "27Al", "quadrupole_coupling_size_MHz": 2.9, "highest_NQR_line_MHz": 0.87}, "Al2": {"Vzz_1e21_V_per_m2": -0.61, "asymmetry": 0.0, "Vzz_axis": "along c", "isotope": "27Al", "quadrupole_coupling_size_MHz": 2.16, "highest_NQR_line_MHz": 0.649}, "Al3": {"Vzz_1e21_V_per_m2": -1.24, "asymmetry": 0.07, "Vzz_axis": "along c (towards a neighbouring Ag)", "isotope": "27Al", "quadrupole_coupling_size_MHz": 4.4, "highest_NQR_line_MHz": 1.32}, "Sn": {"Vzz_1e21_V_per_m2": -7.01, "asymmetry": 0.0}}}, "structure": {"cell": {"a": 4.313, "c": 11.493}, "sites": [["Ca", "2g", 0, 0.5, 0.2606], ["Ag", "1a", 0, 0, 0], ["Ag", "2g", 0, 0.5, 0.6328], ["Al", "1c", 0.5, 0.5, 0.5], ["Al", "1d", 0, 0, 0.5], ["Al", "2g", 0, 0.5, 0.8518], ["Sn", "1b", 0.5, 0.5, 0]], "relaxed_in": "r²SCAN", "starting_structure": "a calculated one from the Alexandria database"}, "ground_state": {"method": "r²SCAN", "program": "dft", "energy_above_hull_meV_per_atom": 85, "magnetic_order": "none"}, "notes_on_the_results": {"notes": ["At Al2, a coarser mesh of k-points changes the gradient by 8%.", "By Löwdin's projections, Al1's p orbital along the axis of Vzz holds 0.95 electrons, and the two across it 0.77 each on average; Al2's p orbital along the axis of Vzz holds 0.93 electrons, and the two across it 0.77 each on average; Al3's p orbital along the axis of Vzz holds 0.86 electrons, and the two across it 0.81 each on average. These counts move charge from anions to cations, so they compare only between sites with like neighbours, and to about 0.03 electron. In our tests an imbalance of under 0.2 electron followed the gradient poorly.", "At Ca, Ag1, Ag2 and Sn, a coarser mesh of k-points may change the gradient by up to a quarter, or by 0.04 × 10²¹ V/m² where it is small."]}, "run_times": {"this_property": ["r²SCAN single point with electric field gradients (10 atoms, 1,960 k-points): 21 s on 16 vCPUs (AMD EPYC).", "r²SCAN single point with electric field gradients (10 atoms, 864 k-points): 39 s on 4 vCPUs (AMD EPYC).", "r²SCAN single point (10 atoms, 384 k-points): 25 s on 4 vCPUs (AMD EPYC).", "Together these used 9.9 vCPU-minutes."]}}